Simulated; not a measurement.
{"formula": "C15H10CdO6", "space_group": "P2/c", "property": "point defect", "of": {"defect": "F on O's site", "site": ["O", "2e", 0, 0.5066, 0.25]}, "method": {"name": "r²SCAN+rVV10 supercell at one k-point, searched from several starting structures in PBEsol, relaxed in VASP, given its energies by single points in our DFT code, corrected for its size, and set against HSE06's band edges", "program": "VASP 6.6.1 for the supercells' structures, with our DFT code for their energies, our DFT code for the band edges and the permittivity, and pydefect 0.10.1 for the correction", "known_error": "Twenty donors' levels were 0.15 eV from measured ones on average, but the seven deeper than 0.1 eV were 0.4 off and the worst 1.4; formation energies were 0.5 eV off for Schottky and Frenkel pairs, nearly all in halides, and a like calculation of neutral oxygen vacancies was 0.8 eV off. All those tests but the oxygen vacancies' had VASP's energies for the supercells, and not our DFT code's. The cells weren't relaxed again in our DFT code, which would usually change the energies only slightly."}, "notes": ["The remaining notes are on the crystal's structure and ground state.", "The gap in r²SCAN+rVV10 is typically 20 to 30% too narrow, by our tests."], "caution": "Some of these results are doubtful; see the notes after them.", "structure": {"cell": {"a": 14.846, "b": 6.316, "c": 6.712, "beta": 102.76}, "sites": [["Cd", "2e", 0, 0.1551, 0.25], ["H", "4g", 0.0382, 0.3981, 0.8491], ["H", "4g", 0.1816, 0.4571, 0.1354], ["H", "4g", 0.3149, 0.1041, 0.4844], ["H", "4g", 0.3344, 0.3708, 0.7495], ["H", "4g", 0.4662, 0.0673, 0.0954], ["C", "2f", 0.5, 0.475, 0.25], ["C", "4g", 0.1487, 0.0574, 0.9842], ["C", "4g", 0.239, 0.1649, 0.0539], ["C", "4g", 0.2442, 0.3725, 0.1276], ["C", "4g", 0.3196, 0.0559, 0.0435], ["C", "4g", 0.3294, 0.4683, 0.1925], ["C", "4g", 0.4047, 0.1526, 0.1081], ["C", "4g", 0.4108, 0.3589, 0.1856], ["O", "2e", 0, 0.5066, 0.25], ["O", "2f", 0.5, 0.6692, 0.25], ["O", "4g", 0.0735, 0.1624, 0.9694], ["O", "4g", 0.147, 0.1349, 0.435]], "relaxed_in": "r²SCAN+rVV10", "starting_structure": "a measured one from the Crystallography Open Database"}, "values": {"host_band_gap_eV": 3.31, "stable_charges": [1, 0], "further_charges_may_be_stable": true, "transition_levels": [{"charges": "+1/0", "above_valence_band_eV": null, "below_conduction_band_eV": null}], "formation_energy_with_fermi_level_at_valence_band_top_eV": {"+1": -0.61, "0": null}, "formation_energy_with_fermi_level_in_mid_gap_eV": 1.05, "growth_for_these_energies": {"chemical_potentials_from_elements_at_0_K_eV": {"F": -3.8, "O": -2.49}, "in_equilibrium_with": ["the phases into which the crystal would decompose, in its place", "elemental C", "solid H₂O from the Materials Project", "solid Cd(OH)₂ from the Materials Project", "solid CdCO₃ from the Materials Project", "solid Cd(OH)F from OQMD"]}}, "ground_state": {"method": "r²SCAN+rVV10", "program": "our DFT code", "energy_above_hull_meV_per_atom": 177, "magnetic_order": "none"}, "notes_on_the_results": {"notes": ["Charges from +1 to −1 were calculated, in a supercell of 128 atoms whose images lie 9.2 Å apart. There, at one mean-value k-point, away from Γ, VASP relaxed eleven defect structures with PBEsol, and then, with r²SCAN+rVV10, the best at each charge that the defect held. A relaxation stops, often at its first step in the second functional, once it is predicted to gain under 4 meV more in the first or 8 meV in the second, and that gain is counted. One that runs out of steps may have up to 50 meV left. The size correction (after Kumagai and Oba) uses a static permittivity of 4.4 to 6.8 by axis. Of three sites it is on the one that is lowest at a charge of +1, by 0.64 and 0.77 eV in PBEsol. Its other charges were started only there, and on another site its levels may differ. Of the four sites that O has, only three were calculated.", "Aligned by the mean electrostatic potential, HSE06's valence-band top lies 0.36 eV below r²SCAN+rVV10's, and its conduction-band bottom 0.39 eV above r²SCAN+rVV10's, whose gap is 2.56 eV with the supercell's settings. Unless it is said below, a deep level stays put while those edges move, so its depth changes by that edge's shift.", "The formation energies and levels are from single points in our DFT code with r²SCAN+rVV10, at the same k-point, on the structures that VASP relaxed: the perfect cell's and the defect's at a charge of +1. The elements' energies are our DFT code's too, as the chemical potentials are. The structures, the spins, the orbitals that decide which states count, the trapped electron's binding and the band masses are VASP's. So are r²SCAN's own gap and band edges above.", "The level (+1/0) isn't settled: at a charge of 0, the search for a trapped electron found only one that has at most a quarter of its orbital on any one atom, and whose depth this method can't give. Such a carrier can still be a small polaron that one atom shares with its neighbours. By r²SCAN or r²SCAN+rVV10, with the self-interaction taken out, most that we examined had over two thirds of their orbital on seven atoms. It isn't known whether the defect can turn negative.", "At a charge of +1, it has 2 H at 1.40 to 1.43 Å, where O had 2 H at 0.98 Å.", "By these energies the crystal can't form from H₂ and O₂ at 1000 K and 1 bar (−0.71 eV for H and −1.10 eV for O), so, of the growths that its competing phases allow, the one that needs the least of those gases is taken, whether or not it is the best. These energies put the crystal 177 meV per atom above its competing phases of other formulas, so it is taken as level with them, which narrows the chemical potentials' range or fixes them.", "At a charge of −1 the extra electrons spread widely from each of the search's usual starting structures that settled in PBEsol, whose conduction band lies too low. So three distorted starting structures were relaxed again at a k-point where that band lies 0.09 eV higher. None gave a settled structure with those electrons localised in the gap. A DX centre isn't ruled out.", "These further numbers aren't settled. At a charge of 0 the search for a trapped electron found one that is bound by 1.09 eV, but only 16% of it lies on its leading atom. The distortion that traps the electron costs 0.52 eV, so that its light would peak at 1.70 eV.", "These numbers aren't settled, and are only for information. With the Fermi level at the valence-band top, the formation energy came out at 2.45 eV or less at a charge of 0. A bound isn't a run's energy, but that of the next charge with a weakly bound carrier added.", "With the Fermi level less than 0.61 eV above the valence-band top its energy is below zero, so it would form until it had pushed the Fermi level back. No growth is in equilibrium with so unstable a crystal. Its own atoms' chemical potentials are on average 0.18 eV higher than those that are used, and one element's may be many times that, which would shift the formation energies, but not the levels. The supercell's shape and volume were held, and the strain around this F reaches its images, so the formation energies may be too high or too low.", "Only the nearest neighbours are listed, so longer bonds may be left out. HSE06 often makes so wide a gap too narrow, by a few tenths of an eV or, in the widest, by over 2 eV, so levels may lie further from one edge or both than is given, and one just inside the true gap may be missed. The edges' error also passes into the formation energies of charged states, and of those with a shallow or localised carrier.", "The remaining notes are on the crystal's structure and ground state.", "Its volume ends 7% smaller and its cell's c ends 6% shorter than in the measured structure from which it began. The calculation leaves out thermal and zero-point expansion."]}, "run_times": {"this_property": ["Our DFT code, r²SCAN single point, 2 runs (64 atoms): 11 s (18 k-points) and 22 s (72 k-points) on 16 vCPUs (AMD EPYC).", "Our DFT code, r²SCAN single point with band energies, 3 runs (64 atoms): from 14 s (18 k-points, bands at 22 k-points) to 28 s (18 k-points, bands at 56 k-points) on 16 vCPUs, summing to 63 s.", "Our DFT code, HSE06 single point with band energies (64 atoms, 18 k-points, bands at 2 k-points): 3.5 min on 32 vCPUs (Intel Xeon).", "Our DFT code, r²SCAN DFPT Γ-point phonons, permittivity and Born charges with their ground state (64 atoms, 32 k-points, further k-points of its own for the field's response): 5.3 min on 16 vCPUs (Intel Xeon).", "pydefect, finite-size charge corrections, 17 runs: 2 to 11 s each on 4 vCPUs (AMD EPYC), summing to 82 s.", "Our DFT code, r²SCAN+rVV10 single point, 2 runs (128 atoms, 1 k-point): 15 s and 61 s (charged cell) on 4 vCPUs (Intel Xeon).", "Our DFT code, r²SCAN+rVV10 single point with band energies (64 atoms, 36 k-points, bands at 4 k-points): 2.2 min on 4 vCPUs (Intel Xeon).", "Its runs, timed or not, include those on the perfect crystal, and any on an element, but not those behind its hull of competing phases."]}}